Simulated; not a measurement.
{"formula": "Sr6Sc2Al4O15", "space_group": "C2", "property": "point defect", "of": {"defect": "Zr on Sc's site"}, "method": {"name": "HSE06 supercell at one k-point, with the atoms held where r²SCAN left them after a search in PBEsol, and corrected for its size", "program": "VASP 6.6.1, with our DFT code for the band gap and the permittivities, and pydefect 0.10.1 for the correction"}, "notes": ["Charges from +1 to −1 were calculated, in a supercell of 108 atoms whose images lie 11.7 Å apart. There, at one mean-value k-point, away from Γ, VASP relaxed twelve defect structures with PBEsol, and then, with r²SCAN, the best at each charge that the defect held. A relaxation stops, often at its first step in the second functional, once it is predicted to gain under 4 meV more in the first or 8 meV in the second, and that gain is counted. One that runs out of steps may have up to 50 meV left. The size correction (after Kumagai and Oba) uses a static permittivity of 13.2 to 18.2 by axis.", "Where Zr has a partly filled d or f shell, its levels are less sure, since its structures and spins come from semilocal functionals, and a hybrid too can misplace such a shell.", "Each charge's spin was chosen at a k-point that splits degenerate levels, and in PBEsol unless another came close there, so a higher one may be the true one. Only the nearest neighbours are listed, so longer bonds may be left out.", "The remaining notes are on the crystal's structure and ground state.", "The gap in r²SCAN is typically 20 to 30% too narrow, by our tests."], "caution": "Some of these results are doubtful; see the notes after them.", "structure": {"cell": {"a": 17.215, "b": 5.626, "c": 7.559, "beta": 91.33}, "sites": [["Sr", "2a", 0, 0, 0], ["Sr", "2b", 0, 0.9401, 0.5], ["Sr", "4c", 0.1621, 0.5464, 0.9722], ["Sr", "4c", 0.1736, 0.5268, 0.4983], ["Sc", "4c", 0.1583, 0.0263, 0.2489], ["Al", "4c", 0.0153, 0.5007, 0.2283], ["Al", "4c", 0.1923, 0.0352, 0.7552], ["O", "2a", 0, 0.4846, 0], ["O", "4c", 0.0549, 0.2225, 0.2779], ["O", "4c", 0.0707, 0.6064, 0.6894], ["O", "4c", 0.0874, 0.7222, 0.2537], ["O", "4c", 0.1401, 0.03, 0.9535], ["O", "4c", 0.1616, 0.0296, 0.5303], ["O", "4c", 0.2383, 0.3012, 0.2278], ["O", "4c", 0.2472, 0.3006, 0.7664]], "relaxed_in": "r²SCAN", "starting_structure": "a guess, made by putting other elements into another crystal's structure, and relaxing or resizing it with learned potentials"}, "values": {"host_band_gap_eV": 5.78, "stable_charges": null, "transition_levels": [{"charges": "+1/-1", "above_valence_band_eV": null, "below_conduction_band_eV": null}]}, "ground_state": {"method": "r²SCAN", "program": "our DFT code", "energy_above_hull_meV_per_atom": 0, "magnetic_order": "none"}, "notes_on_the_results": {"notes": ["VASP then ran HSE06 on three of the defect's structures and on the perfect cell, with the atoms held. Those are the states that were stable in r²SCAN or might become so, with any other spin that lay lowest in PBEsol but that neither of the two could hold, and the hybrid hasn't tested any other charge. The valence-band top is the perfect cell's highest level, moved by r²SCAN's step from its k-point to the true top, and the gap of 5.8 eV is HSE06's by our DFT code.", "As the Fermi level rises through the gap, the defect's charge seems to go from +1 to −1. (+1/−1) isn't settled: at a charge of 0, the study in r²SCAN, with self-interaction taken out, traps its electron, and the hybrid binds it less than that study does, and by under 0.6 eV if at all, on a structure from that study. Whatever that state's energy, the charges +1 and −1 cross 5.22 eV above the valence-band top and 0.56 eV below the conduction-band bottom, so the donor level is at least that deep. The charge of −1 may not be stable at all, since the state at a charge of 0 may lie lower.", "Counting from the valence-band top, the study from r²SCAN's energies, in the same gap, has (+1/0) at 4.76 eV; (0/−1) unsettled at 5.64 eV. That study's energy at a charge of 0 isn't plain r²SCAN's, whose self-interaction tends to spread a carrier. The trapped electron's energy is taken from its orbital, as calculated in the same structure without that carrier. Not all of that study's levels are settled.", "At a charge of +1, it has 6 O at 2.07 to 2.20 Å, where Sc had 6 O at 2.07 to 2.25 Å. At a charge of −1, it has 6 O at 2.05 to 2.22 Å, where Sc had 6 O at 2.07 to 2.25 Å, and one O atom has moved 1.3 Å away from the defect's site.", "With self-interaction taken out, the study in r²SCAN traps an electron 1.01 eV from the conduction-band bottom, at a charge of 0. Methods can differ by half an eV or more on such a carrier, even on one structure.", "These further numbers aren't settled. A state at a charge of 0 isn't counted, since a carrier is bound less than in r²SCAN with its self-interaction taken out. If it is counted, then by HSE06's own states, at +1, 0 and −1, the metastable (+1/0) lies 0.29 eV below the conduction-band bottom.", "HSE06 often makes so wide a gap too narrow, by a few tenths of an eV or, in the widest, by over 2 eV, so levels may lie further from one edge or both than is given, and one just inside the true gap may be missed."], "on_the_method": {"known_error": "Twenty donors' levels were 0.13 eV from measured ones on average, but the eight deeper than 0.1 eV were 0.3 off and the worst 1.2."}}, "run_times": {"this_property": ["Our DFT code, r²SCAN single point (27 atoms, 24 k-points): 25 s on 4 vCPUs (Intel Xeon).", "Our DFT code, HSE06 single point with band energies (27 atoms, 15 k-points, bands at 2 k-points): 97 s on 16 vCPUs (Intel Xeon).", "Our DFT code, r²SCAN single point with band energies (27 atoms, 50 k-points, bands at 4 k-points): 13 s on 16 vCPUs (Intel Xeon).", "Our DFT code, r²SCAN DFPT Γ-point phonons, permittivity and Born charges with their ground state (27 atoms, 24 k-points, further k-points of its own for the field's response): 82 s on 16 vCPUs (Intel Xeon).", "pydefect, finite-size charge corrections, 21 runs: 2 to 3 s each on 4 vCPUs (Intel Xeon), summing to 47 s.", "Its runs, timed or not, include those on the perfect crystal, and the semilocal search for the defect's structures."]}}